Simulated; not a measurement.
{"formula": "MgZrPd2Sb2", "space_group": "I-42d", "property": "piezoelectric response", "method": {"name": "r²SCAN, from the Berry phases and stresses of strained cells, the Born charges and the vibrations at Γ, at 0 K", "program": "dft", "known_error": "In our tests of r²SCAN on three crystals like wurtzite, d₃₃ was 2 to 20% from the measured one, and a soft crystal's coefficients, or those whose electrons' and atoms' parts largely cancel, can be much further off."}, "notes": ["The coefficients are the independent ones of one domain, in Voigt's notation, with x along a and y in the plane of a and b. e is for a held strain, and d for a free crystal. Both change sign in the inverted crystal.", "The values leave out spin–orbit coupling."], "caution": "The crystal's structure or ground state is in some doubt; see the notes after the results.", "values": {"largest_longitudinal_e_C_per_m2": 0.29, "largest_longitudinal_d_pC_per_N": 2.5, "largest_shear_d_pC_per_N": 5.1, "size_of_hydrostatic_d_pC_per_N": 0.0, "largest_longitudinal_g_mV_m_per_N": 12.3, "largest_thickness_coupling_k2_percent": 0.2, "largest_shear_thickness_coupling_k2_percent": 0.6, "largest_clamped_film_e31f_C_per_m2": 0.28, "largest_harvesting_figure_GPa": 0.39, "e_C_per_m2": {"e14": 0.23, "e36": 0.27}, "d_pC_per_N": {"d14": 4.0, "d36": 5.1}, "elastic_constants_GPa": {"C11": 159, "C12": 85.0, "C13": 82.2, "C33": 157, "C44": 58.2, "C66": 53.6}}, "structure": {"cell": {"a": 6.329, "c": 12.722}, "sites": [["Mg", "4a", 0, 0, 0], ["Zr", "4b", 0, 0, 0.5], ["Pd", "8d", 0.2576, 0.25, 0.125], ["Sb", "8c", 0, 0, 0.2469]], "relaxed_in": "r²SCAN", "starting_structure": "a calculated one from the Open Quantum Materials Database"}, "ground_state": {"method": "r²SCAN", "program": "dft", "energy_above_hull_meV_per_atom": 0, "magnetic_order": "none"}, "notes_on_the_results": {"notes": ["The longitudinal e is largest in size along (x, y, z) = (0.58, 0.58, 0.58), at +0.29 C/m². Of that, +0.04 comes from the electrons with the atoms held, and +0.25 from the atoms' shifts, to which the vibration at 198 cm⁻¹ (51% Zr, 22% Pd and 18% Mg, by kinetic energy) gives +0.29.", "A plate's most nearly longitudinal thickness vibration has a coupling k² of up to 0.2%, with the plate's normal along (x, y, z) = (0.58, 0.58, 0.58). Along it, the static permittivity with the cell held is 23.2, and the stiffness against stretching is 184 GPa. A shear thickness vibration's k² is up to 0.6%, with the normal along (x, y, z) = (0.71, 0.00, 0.70). Its motion is along (x, y, z) = (0.00, 1.00, 0.00), with an e of 0.25 C/m² in size and a stiffness at zero field of 55.9 GPa. The static permittivity along that normal is 23.2.", "In a film that its substrate holds in the plane, the transverse coefficient e₃₁,f, which is the charge on its faces for a stretch in the plane, is up to 0.28 C/m² in size, with the film's normal along (x, y, z) = (0.50, 0.50, 0.71). With that normal, e₃₁,f is −0.28 C/m² for a stretch along (x, y, z) = (0.71, −0.71, 0.00), against −0.17 for one across that. Of the −0.28, −0.06 comes from the electrons with the atoms held, and −0.22 from the atoms' shifts, which follow the vibration at 211 cm⁻¹ (92% Mg, by kinetic energy). The harvesting figure e₃₁,f²/ε is up to 0.39 GPa, with the normal along (x, y, z) = (0.50, 0.50, 0.71), where the film's relative permittivity is 23.3.", "In size, the largest longitudinal d is 2.5 pC/N, along (x, y, z) = (0.58, 0.58, 0.58). The largest voltage coefficient g of a plate with electrodes on its faces, which is d over the free crystal's permittivity, both along its normal, is 12.3 mV m/N, along (x, y, z) = (0.58, 0.58, 0.58). The largest shear coefficient of any cut is 5.1 pC/N in size, with the field along c, and the shear in the plane normal to the field. The crystal isn't polar, so an equal pressure on all sides gives no polarisation.", "The remaining notes are on the crystal's structure and ground state.", "Without spin–orbit coupling, a narrow gap in r²SCAN of a compound of Sb, Te, Hg or Tl can be too wide as well as too narrow."]}, "run_times": {"this_property": ["r²SCAN DFPT Γ-point phonons, permittivity and Born charges with their ground state (12 atoms, 147 k-points, 8×8×8 k-mesh for the density and further k-points of its own for the field's response): 2.0 min on 16 vCPUs (AMD EPYC).", "r²SCAN single point with Berry-phase polarisation, 2 runs (12 atoms, 7×7×7 k-mesh): 35 to 51 s each on 4 vCPUs (AMD EPYC).", "r²SCAN single point with Berry-phase polarisation, 3 runs (12 atoms, 7×7×7 k-mesh): 17 to 30 s each on 16 vCPUs (AMD EPYC), summing to 71 s.", "Together these used 57 vCPU-minutes."]}}